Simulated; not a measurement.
{"formula": "Ca2Au3Zn4In", "space_group": "P-4m2", "property": "plasma frequency and Fermi velocity", "method": {"name": "r²SCAN", "program": "The DFT code and BoltzTraP2 26.3.1", "known_error": "In our tests on 28 metals, its plasma frequencies missed the measured ones by 13% in the median and were mostly too high, most of all in the magnets Fe and FeSn, at 1.7 and 2.6 times the measured."}, "notes": ["BoltzTraP2 interpolated the bands from 1632 irreducible k-points. The sums over the Fermi surface are at 300 K, without spin–orbit coupling. The plasma frequency is Drude's, unscreened. All electrons are taken to have one mean free path λ, which isn't calculated. Correlations that make electrons heavier are left out."], "values": {"plasma_frequency_eV": 5.64, "rms_fermi_velocity_1e5_m_per_s": 7.45, "resistivity_times_mean_free_path_1e-16_ohm_m2": 12.4, "lowest_plasma_frequency_eV": 3.77, "highest_plasma_frequency_eV": 6.37, "resistivity_times_mean_free_path_along_best_axis_1e-16_ohm_m2": 9.85, "resistivity_times_mean_free_path_along_worst_axis_1e-16_ohm_m2": 26.1}, "structure": {"cell": {"a": 4.225, "c": 11.408}, "sites": [["Ca", "2g", 0, 0.5, 0.2566], ["Au", "1a", 0, 0, 0], ["Au", "2g", 0, 0.5, 0.6345], ["Zn", "1c", 0.5, 0.5, 0.5], ["Zn", "1d", 0, 0, 0.5], ["Zn", "2g", 0, 0.5, 0.8545], ["In", "1b", 0.5, 0.5, 0]], "relaxed_in": "r²SCAN", "starting_structure": "a calculated one from the Alexandria database"}, "ground_state": {"method": "r²SCAN", "program": "dft", "energy_above_hull_meV_per_atom": 45, "magnetic_order": "none"}, "notes_on_the_results": {"notes": ["The plasma frequency is 6.37 eV in the ab plane and 3.77 along c, with a root mean square of 5.64. On their own k-mesh, these sums have 0.45 states per eV and atom at the Fermi level.", "The resistivity times λ is 9.85 × 10⁻¹⁶ Ω m² in the ab plane and 26.1 along c, with a harmonic mean of 12.4."]}, "run_times": {"this_property": ["r²SCAN single point with band energies (10 atoms, 256 k-points, bands at 50 k-points): 34 s on 4 vCPUs (AMD EPYC).", "r²SCAN single point with band energies, 9 runs (10 atoms, 256 k-points): from 17 s (bands at 105 k-points) to 43 s (bands at 320 k-points) on 16 vCPUs (AMD EPYC), summing to 5.0 min.", "BoltzTraP2, band interpolation and Boltzmann transport, 5 runs (10 atoms, 9 bands): from 9 s (50 irreducible k-points) to 46 s (1,632 irreducible k-points) on 4 vCPUs (AMD EPYC), summing to 1.8 min.", "Together these used 90 vCPU-minutes."]}}